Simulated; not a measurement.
{"formula": "CaAgBi", "space_group": "P6_3mc", "property": "Seebeck coefficient against doping and temperature", "of": {"carriers": "holes"}, "method": {"name": "Boltzmann equation at a constant relaxation time, on HSE06's bands with spin–orbit coupling, as our own script fitted them to its levels and r²SCAN's", "program": "The DFT code and BoltzTraP2 26.3.1", "known_error": "In our tests on five undoped semimetals at 300 K, it had the wrong sign in two, and missed the measured coefficients by 8 to 79 μV/K, while it gave another, Fe₂VAl, a false gap of about 1 eV. In later tests with the DFT code on ScAs and WSi₂, whose bands overlap by over 1 eV, it had the right signs, and missed their small coefficients by up to 7 μV/K. Our only test on a doped crystal whose bands overlap by over 0.1 eV in r²SCAN was Cu₃SbSe₄, which is really a semiconductor, and there it missed measured coefficients by up to 370 μV/K."}, "notes": ["BoltzTraP2 interpolated the bands from 591 k-points that symmetry leaves distinct, and misses further points near the edges by about 2 meV.", "Each mass is that of one parabolic band with as many holes and the same conductivity or Seebeck coefficient. Those are of the holes alone, and count the undoped crystal's own among them.", "The values without an axis are for grains of all orientations side by side.", "While one sign of carrier conducts, the coefficient depends on how the relaxation time changes with energy, and not on its length. The second set of values has scattering in proportion to the density of states, which in doped crystals missed measurements by more, nearly always falling short, and sometimes had the wrong sign. Among undoped semimetals it had the measured sign in CoSi, NbP, NbAs, TaAs and ScAs, but on r²SCAN's bands not in Fe₂VAl.", "Doping only moves the Fermi level in the static crystal's bands, which is crude at 10²¹ per cm³. Phonon drag and polarons are left out, and whether the crystal can be so doped or so heated isn't calculated."], "caution": "Some of these results are doubtful; see the notes after them.", "structure": {"cell": {"a": 4.826, "c": 7.761}, "sites": [["Ca", "2a", 0, 0, 0], ["Ag", "2b", "1/3", "2/3", 0.1828], ["Bi", "2b", "1/3", "2/3", 0.7842]], "relaxed_in": "r²SCAN+rVV10", "starting_structure": "a calculated one from the Materials Project"}, "values": {"net_doping_per_cm3": [1e+18, 1e+19, 1e+20, 1e+21], "seebeck_coefficient_microvolt_per_K": {"300 K": [-47, -43, 24, null], "600 K": [-60, -54, 17, null], "900 K": [-70, -64, -2, null]}, "seebeck_coefficient_with_scattering_by_density_of_states_microvolt_per_K": {"300 K": [62, 67, 21, null], "600 K": [66, 65, 37, null], "900 K": [58, 57, 40, null]}, "seebeck_coefficient_by_axis_microvolt_per_K": {"a": {"300 K": [-58, -54, 23, null], "600 K": [-77, -71, 9, null], "900 K": [-90, -84, -17, null]}, "c": {"300 K": [-12, -9, 27, null], "600 K": [-3, 1, 37, null], "900 K": [1, 5, 39, null]}}, "conductivity_over_relaxation_time_1e18_per_ohm_m_s": {"300 K": [11, 11, 11, null], "600 K": [13, 13, 13, null], "900 K": [17, 16, 16, null]}, "conductivity_over_relaxation_time_by_axis_1e18_per_ohm_m_s": {"a": {"300 K": [13, 12, 12, null], "600 K": [16, 15, 14, null], "900 K": [19, 19, 17, null]}, "c": {"300 K": [7.7, 7.6, 9.7, null], "600 K": [9.1, 9.1, 11, null], "900 K": [11, 11, 13, null]}}, "undoped_seebeck_coefficient_microvolt_per_K": {"300 K": -47, "600 K": -61, "900 K": -70}, "undoped_seebeck_coefficient_with_scattering_by_density_of_states_microvolt_per_K": {"300 K": 62, "600 K": 66, "900 K": 58}, "undoped_seebeck_coefficient_by_axis_microvolt_per_K": {"a": {"300 K": -58, "600 K": -78, "900 K": -91}, "c": {"300 K": -12, "600 K": -3, "900 K": 1}}, "undoped_conductivity_over_relaxation_time_1e18_per_ohm_m_s": {"300 K": 11, "600 K": 13, "900 K": 17}, "undoped_conductivity_over_relaxation_time_by_axis_1e18_per_ohm_m_s": {"a": {"300 K": 13, "600 K": 16, "900 K": 19}, "c": {"300 K": 7.7, "600 K": 9.1, "900 K": 11}}, "undoped_carriers_of_each_sign_per_cm3": {"300 K": 5.3e+19, "600 K": 6.8e+19, "900 K": 9.2e+19}, "fermi_level_below_the_valence_band_top_eV": {"300 K": [0.2, 0.21, 0.32, null], "600 K": [0.23, 0.24, 0.33, null], "900 K": [0.27, 0.28, 0.35, null]}, "conductivity_mass_in_electron_masses": {"300 K": [0.23, 0.23, 0.26, null], "600 K": [0.25, 0.25, 0.27, null], "900 K": [0.27, 0.27, 0.29, null]}, "seebeck_mass_in_electron_masses": {"300 K": [0.18, 0.19, 0.22, null], "600 K": [0.2, 0.2, 0.22, null], "900 K": [0.21, 0.22, 0.22, null]}, "highest_power_factor_over_relaxation_time_1e10_W_per_m_K2_s": {"300 K": 0.8, "600 K": 2.6, "900 K": 5.7}, "doping_at_that_power_factor_per_cm3": {"300 K": 1e+20, "600 K": 3e+20, "900 K": 5e+20}, "seebeck_coefficient_at_that_power_factor_microvolt_per_K": {"300 K": 24, "600 K": 34, "900 K": 42}, "overlap_of_these_bands_eV": 0.24}, "ground_state": {"method": "r²SCAN+rVV10", "program": "dft", "energy_above_hull_meV_per_atom": 0, "magnetic_order": "none"}, "notes_on_the_results": {"notes": ["The bands are r²SCAN's, corrected by a fit to HSE06's own levels at 62 k-points. Near the edges the fit misses a point that is left out of it by about 16 meV, on average.", "The bands have an overlap of 0.24 eV, against an overlap of 0.23 eV in r²SCAN with spin–orbit coupling. A narrow gap or an overlap can change much with the method, and these results with it.", "Within 0.3 eV of their top, the valence bands have maxima at a point near k = (0.02, 0.02, 0) (one valley, with one spin) and at Γ (one valley, with one spin, 0.04 eV lower). Here k is in the reciprocal axes of the conventional cell. Valleys with a barrier of under 15 meV between them count as one. Where the coupling parts the spins, a valley that is named for a point may lie beside it.", "The undoped crystal's own electrons and holes change the coefficient by 10 μV/K or more up to 10¹⁹ per cm³ at 300 K, up to 10²⁰ at 600 K and up to 10²⁰ at 900 K, and the second set's often at heavier doping and lower temperature too. Those values, of which some even have their sign reversed, hang on the overlap, and on giving electrons and holes the same relaxation time.", "The undoped values hang on the overlap, and the coefficient above all on the assumption that electrons and holes have the same relaxation time. At 300, 600 and 900 K the two sets disagree even in its sign, so the bands alone don't settle it.", "A null Seebeck coefficient at one doping is where the Fermi level would lie over 0.5 eV beyond the overlap, which wasn't calculated.", "The highest power factor is sought among the dopings of 10¹⁷ to 10²¹ per cm³ that give the coefficient the carriers' own sign, and leave the Fermi level within 0.5 eV of the overlap. At 900 K it is still rising at one of those limits. At 300, 600 and 900 K its coefficient is under 100 μV/K in size, so the carriers' own conduction of heat would leave a poor thermoelectric.", "The remaining notes are on the crystal's structure and ground state.", "In r²SCAN+rVV10, a gap as narrow as this crystal's is often half the real one, or less."]}, "run_times": {"this_property": ["r²SCAN single point, 2 runs (6 atoms): 6 s (75 k-points) and 9 s (320 k-points) on 4 vCPUs (AMD EPYC).", "r²SCAN single point with band energies, 5 runs (6 atoms, 196 k-points): from 9 s (bands at 3 k-points) to 20 s (bands at 88 k-points) on 4 vCPUs (AMD EPYC), summing to 63 s.", "r²SCAN+SOC single point with band energies, 7 runs (6 atoms, 144 k-points): from 13 s (bands at 30 k-points) to 36 s (bands at 122 k-points) on 16 vCPUs (AMD EPYC), summing to 2.9 min.", "r²SCAN+SOC single point with band energies, 2 runs (6 atoms, 144 k-points): 28 s (bands at 10 k-points) and 29 s (bands at 8 k-points) on 4 vCPUs (AMD EPYC).", "Gaussian-process model of a hybrid's correction to the bands, 5 runs: 2 to 3 s each on 4 vCPUs, summing to 14 s.", "HSE06+SOC single point with band energies, 4 runs (6 atoms, 48 k-points, light settings): from 3.6 min (bands at 12 k-points) to 7.0 min (bands at 18 k-points) on 16 vCPUs (AMD EPYC), summing to 20 min.", "BoltzTraP2, band interpolation and Boltzmann transport (6 atoms, 14 bands, 591 irreducible k-points): 28 s on 4 vCPUs (Intel Xeon).", "BoltzTraP2, band interpolation and search for valleys (6 atoms, 14 bands, 591 irreducible k-points): 23 s on 4 vCPUs (Intel Xeon).", "Together these used 6.3 vCPU-hours."]}}